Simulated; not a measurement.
{"formula": "Pb(N3)Br", "space_group": "Pnma", "property": "spin–orbit splittings at the band edges", "method": {"name": "r²SCAN with spin–orbit coupling", "program": "dft", "known_error": "In our tests on 11 semiconductors with no atom heavier than tellurium, r²SCAN's split-off energies were typically 5% under the measured ones (in Carrier and Wei, arXiv:cond-mat/0403409), while its gaps are usually too narrow, and its spin splittings have had only one test against measurement (Sakano et al., arXiv:1205.3005)."}, "notes": ["The bands, and so the gap, were made self-consistent with spin–orbit coupling, with no atom moved.", "The crystal has an inversion, which with time reversal keeps every level twofold, so no band's spins are split.", "Coordinates of k are in the reciprocal axes of the conventional cell.", "The remaining notes are on the crystal's structure and ground state.", "r²SCAN makes azides too stable beside N₂. So an azide can seem stable though the real one would release energy by giving off N₂.", "Without spin–orbit coupling, the gap in r²SCAN of a halide of Tl or Pb is typically about 10% too narrow.", "With spin–orbit coupling a gap in r²SCAN is usually too narrow, so it needn't be nearer the real one than the gap without."], "structure": {"cell": {"a": 7.947, "b": 4.262, "c": 11.264}, "sites": [["Pb", "4c", 0.2279, 0.25, 0.0686], ["N", "4c", 0.0019, 0.25, 0.8954], ["N", "4c", 0.0698, 0.25, 0.8009], ["N", "4c", 0.138, 0.25, 0.7104], ["Br", "4c", 0.1485, 0.25, 0.4018]], "relaxed_in": "r²SCAN", "starting_structure": "a calculated one from the Open Quantum Materials Database"}, "values": {"r²SCAN_gap_without_the_coupling_eV": 2.99, "r²SCAN_gap_with_the_coupling_eV": 2.46, "valence_top_at": "zone-boundary point k = (0, 0.5, 0)", "conduction_bottom_at": "near k = (0.5, 0.06, 0)", "valence_spin_splitting_meV": 0, "valence_spin_splitting_coefficient_α_eV_Å": 0, "conduction_spin_splitting_meV": 0, "conduction_spin_splitting_coefficient_α_eV_Å": 0}, "ground_state": {"method": "r²SCAN", "program": "dft", "energy_above_hull_meV_per_atom": 303, "magnetic_order": "none"}, "notes_on_the_results": {"notes": ["Without the coupling, neither edge is a threefold level that lies clear of the other bands, so no split-off energy is given."]}, "run_times": {"this_property": ["r²SCAN+SOC single point with band energies (20 atoms, 30 k-points, with a search for the band edges over many further k-points): 15 s on 16 vCPUs (AMD EPYC)."]}}